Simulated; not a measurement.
{"formula": "Ba2ReF8", "space_group": "C2/m", "property": "altermagnetism and spin splitting", "method": {"name": "r²SCAN", "program": "dft", "known_error": "Its classing of a given order agreed with a second analysis for all 137 antiferromagnets in our tests, so it is as sure as the calculated order and structure."}, "notes": ["The values leave out spin–orbit coupling.", "The remaining notes are on the crystal's structure and ground state.", "With spin–orbit coupling a gap in r²SCAN is usually too narrow, so it needn't be nearer the real one than the gap without.", "The magnetic orders were compared without spin–orbit coupling, which is strong on Re, and can change which is lowest.", "r²SCAN can choose the wrong magnetic order, or give one to a crystal that really has none."], "caution": "The crystal's structure or ground state is in some doubt; see the notes after the results.", "structure": {"cell": {"a": 10.742, "b": 8.02, "c": 4.936, "beta": 109.29}, "sites": [["Ba", "4i", 0.3359, 0, 0.6398], ["Re", "2a", 0, 0, 0], ["F", "4i", 0.1135, 0, 0.7647], ["F", "4i", 0.4116, 0, 0.1927], ["F", "8j", 0.1198, 0.1691, 0.2419]], "relaxed_in": "r²SCAN", "starting_structure": "a calculated one from the Alexandria database"}, "values": {"is_altermagnet": false, "largest_spin_moment_within_a_sphere_μB": 1.46}, "ground_state": {"method": "r²SCAN", "program": "dft", "energy_above_hull_meV_per_atom": 43, "magnetic_order": "antiferromagnetic"}, "notes_on_the_results": {"notes": ["In the calculated order, spins are opposed in all of the Re–Re pairs at 4.94 Å and in all at 6.70 Å. The real crystal's pattern can be another.", "It isn't an altermagnet, since a translation takes one spin's atoms to the other's, which makes the two spins' bands the same at every k-point. None of the orders that were searched is one.", "The remaining notes are on the crystal's structure and ground state.", "Without a U, the gap in r²SCAN of a compound with moments on an open d shell can be several times too narrow."]}}